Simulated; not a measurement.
{"formula": "Ca2NbWN5", "space_group": "Cmc2_1", "property": "relaxed structure and formation energy", "method": {"name": "r²SCAN", "program": "dft", "known_error": "On compounds other than oxides and halides in our tests, it missed measured formation enthalpies by 0.06 eV per atom and volumes by 1.6% on average. Its competing phases and elements may have used any of our builds. Put on one zero, their energies agreed within 0.13 meV per atom in nine of ten, but about one magnetic run in fifty ended in another state."}, "notes": ["A learned potential took the relaxation's first steps, and DFT finished it. No distortion of lower symmetry was looked for, except any that an order of spins or orbitals brings, so the crystal may be unstable against one.", "The values with spin–orbit coupling rest on a further run, with no atom moved. All the others leave it out.", "The hull is built from a list of measured and predicted phases of these elements, in the same method. Most of those were relaxed by a learned potential and then loosely by DFT, which in a few left the potential's cell as it was.", "In our tests the cohesive energies of 22 transition metals missed by 0.4 eV per atom on average, and a compound carries its elements' errors in proportion.", "A label such as Ca1 counts that element's sites, in the structure's order.", "The formation energy is relative to fcc Ca, bcc Nb, bcc W and N₂ molecules.", "Our list of phases has no other structure of this formula, so none was compared.", "The gap in r²SCAN is typically 20 to 30% too narrow, by our tests."], "structure": {"cell": {"a": 3.298, "b": 13.641, "c": 10.892}, "sites": [["Ca", "4a", 0, 0.0937, 0], ["Ca", "4a", 0, 0.1448, 0.3408], ["Nb", "4a", 0, 0.2271, 0.6178], ["W", "4a", 0, 0.4465, 0.2276], ["N", "4a", 0, 0.0441, 0.6389], ["N", "4a", 0, 0.2778, 0.0076], ["N", "4a", 0, 0.3137, 0.261], ["N", "4a", 0, 0.3587, 0.6596], ["N", "4a", 0, 0.4961, 0.8764]], "relaxed_in": "r²SCAN", "before_relaxation": {"source": "a calculated one from the Alexandria database", "space_group": "Cmc2_1", "cell": {"a": 3.328, "b": 13.731, "c": 11.024}, "sites": [["Ca", "4a", 0, 0.0924, 0], ["Ca", "4a", 0, 0.1444, 0.3367], ["Nb", "4a", 0, 0.2272, 0.6145], ["W", "4a", 0, 0.445, 0.2262], ["N", "4a", 0, 0.0447, 0.6377], ["N", "4a", 0, 0.2773, 0.0045], ["N", "4a", 0, 0.3117, 0.2589], ["N", "4a", 0, 0.36, 0.6576], ["N", "4a", 0, 0.4973, 0.8751]]}}, "values": {"formation_energy_eV_per_atom": -1.119, "energy_above_hull_meV_per_atom": 41, "cohesive_energy_eV_per_atom": 5.84, "band_gap_eV": 2.1, "gap_is_direct": false, "least_direct_gap_eV": 2.25, "density_g_per_cm3": 5.79, "volume_Å3_per_atom": 13.61, "magnetic_order": "none", "formation_energy_with_spin_orbit_eV_per_atom": -1.112, "band_gap_with_spin_orbit_eV": 2.07, "least_direct_gap_with_spin_orbit_eV": 2.23, "dimensions_of_bonding": 3, "is_polar": true, "nearest_neighbours_Å": {"W–N": 1.8, "Nb–N": 1.85, "Ca–N": 2.41}, "neighbours": {"Ca1": "8 N (6 at 2.41 to 2.51 and 2 at 3.33 Å), 2 Nb at 3.22 Å and 2 Ca at 3.30 Å [3 more N at 3.99 to 4.09 Å]", "Ca2": "7 N at 2.46 to 2.67 Å", "Nb": "6 N (3 at 1.85 to 2.04 and 3 at 2.34 to 2.51 Å), 2 W at 3.12 Å, 3 Ca at 3.22 Å and 2 Nb at 3.30 Å [NbN₆ octahedron, uneven bonds, angles 73 to 108°]", "W": "4 N (1 at 1.80, 1 at 1.85 and 2 at 1.92 Å), 2 Nb at 3.12 Å and 2 W at 3.30 Å", "N1": "2 W at 1.92 Å (119° apart), 1 Ca at 2.41 Å and 1 Nb at 2.51 Å", "N2": "2 Nb at 2.04 Å (108° apart) and 3 Ca (1 at 2.51 and 2 at 2.67 Å)", "N3": "1 W at 1.85 Å, 2 Nb at 2.34 Å and 3 Ca (1 at 2.46 and 2 at 3.33 Å)", "N4": "1 Nb at 1.85 Å and 4 Ca (2 at 2.48 and 2 at 2.57 Å)", "N5": "1 W at 1.80 Å and 4 Ca (2 at 2.51 and 2 at 2.56 Å)"}, "shortest_distances_of_other_pairs_Å": {"Ca–W": 3.4}, "lowest_mixture_of_other_formulas": [{"formula": "Ca3W2N6", "space_group": "I4/mmm", "share_of_atoms": 0.611, "formation_energy_eV_per_atom": -1.102, "structure_is_by_analogy": true}, {"formula": "CaNb2N4", "space_group": "Cmcm", "share_of_atoms": 0.389, "formation_energy_eV_per_atom": -1.25, "structure_is_by_analogy": true}], "energy_above_that_mixture_meV_per_atom": 41}, "notes_on_the_results": {"notes": ["Through its 8 N, Ca1 shares faces with 2 Ca, edges with 4 Ca, 3 Nb and 2 W, and corners with 4 Ca, 3 Nb and 2 W. Through its 7 N, Ca2 shares faces with 2 Ca, edges with 4 Ca and 3 Nb, and corners with 4 Ca, 2 Nb and 3 W. Through its 6 N, Nb shares edges with 6 Ca, 2 Nb and 2 W, and corners with 5 Ca. Through its 4 N, W shares edges with 2 Ca and 2 Nb, and corners with 5 Ca and 2 W (W–N–W 119°).", "No moments survive from a start with parallel spins.", "The band gap is indirect, from a point near k = (0.2, 1, 0) to a point near k = (0.2, 0, 0). The least direct gap lies at a point near k = (0.2, 0.51, 0). Here k is in the reciprocal axes of the conventional cell."]}, "run_times": {"relaxation_and_ground_state": ["The learned potential PET-MAD, first guess at the structure, which DFT may not use (18 atoms): 18 s on 4 vCPUs (AMD EPYC).", "r²SCAN single point, 3 runs (18 atoms): from 10 s (24 k-points) to 31 s (81 k-points, spin-polarised) on 4 vCPUs, summing to 71 s.", "r²SCAN relaxation (18 atoms, 81 k-points, 9 steps): 19 s on 16 vCPUs (AMD EPYC).", "r²SCAN single point with band energies (18 atoms, 81 k-points, bands at 70 k-points): 13 s on 16 vCPUs (AMD EPYC).", "r²SCAN single point with band energies (18 atoms, 81 k-points, bands at 24 k-points): 26 s on 4 vCPUs (AMD EPYC).", "r²SCAN+SOC single point with band energies (18 atoms, 24 k-points, bands at 14 k-points): 15 s on 16 vCPUs (AMD EPYC).", "Together these used 20 vCPU-minutes."]}}